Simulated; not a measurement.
{"formula": "GeSi3", "space_group": "P-4m2", "property": "point defect", "of": {"defect": "Ga on Ge's site"}, "method": {"name": "DD-RSH-CAM supercell at one k-point, with the atoms relaxed from where r²SCAN left them after a search in PBEsol, and corrected for its size, with r²SCAN's changes of energy in a larger supercell of 96 atoms", "program": "VASP 6.6.1, with our DFT code for the band gap and the permittivities, and pydefect 0.10.1 for the correction", "known_error": "Four deep acceptors' levels were 0.4 to 1.2 eV deeper than measured; those tests had no larger supercell and no relaxation in the hybrid."}, "notes": ["Charges from +1 to −1 were calculated, in a supercell of 48 atoms whose images lie 10.3 Å apart. There, at one mean-value k-point, away from Γ, VASP relaxed six defect structures with PBEsol, and then, with r²SCAN, the best at each charge that the defect held. A relaxation stops, often at its first step in the second functional, once it is predicted to gain under 4 meV more in the first or 8 meV in the second, and that gain is counted. One that runs out of steps may have up to 50 meV left. The size correction (after Kumagai and Oba) uses a static permittivity of 12.3.", "Only the nearest neighbours are listed, so longer bonds may be left out."], "caution": "Some of these results are doubtful; see the notes after them.", "values": {"host_band_gap_eV": 0.89, "stable_charges": [0, -1], "transition_levels": [{"charges": "0/-1", "above_valence_band_eV": null, "below_conduction_band_eV": null}]}, "structure": {"cell": {"a": 3.885, "c": 5.493}, "sites": [["Ge", "1a", 0, 0, 0], ["Si", "1c", 0.5, 0.5, 0.5], ["Si", "2g", 0, 0.5, 0.2549]], "relaxed_in": "r²SCAN", "starting_structure": "an ordered model of a disordered alloy, made by putting other elements into a structure from the Materials Project or the Crystallography Open Database and relaxing it with the learned potential PET-OMat"}, "ground_state": {"method": "r²SCAN", "program": "our DFT code", "energy_above_hull_meV_per_atom": 8, "magnetic_order": "none"}, "notes_on_the_results": {"notes": ["VASP then relaxed the perfect cell and two of the defect's structures in DD-RSH-CAM, on the same lattice. The perfect cell's atoms moved by up to 0.01 Å, which gained 0.01 eV, and the defect's structures were given the same moves beforehand. The valence-band top is the perfect cell's highest level, moved by r²SCAN's step from its k-point to the true top. The gap of 0.89 eV is DD-RSH-CAM's by our DFT code on r²SCAN's structure, plus the 0.01 eV by which relaxing widened it at the cell's k-point. DD-RSH-CAM's share of exact exchange falls from 100% at short range to 8% at long range, which is the inverse of the crystal's electronic permittivity, and is half way between at 0.4 Å.", "A carrier is widely spread in the hybrid. In so small a cell its exchange with itself and the size correction then make its level too deep, so that isn't settled. In our tests such acceptors came out 0.15 to 0.35 eV deeper than measured.", "With r²SCAN, VASP also relaxed the states that are stable or nearly so in a larger supercell, of 96 atoms whose images lie 13.5 Å apart, and corrected them likewise. That changed their energies by −0.02 eV at −1. DD-RSH-CAM wasn't run in that cell, and its energies at those charges are given the same changes.", "As the Fermi level rises through the gap, the defect's charge goes from 0 to −1. (0/−1) isn't settled, and came out 0.26 eV above the valence-band top and 0.64 eV below the conduction-band bottom. No positive state was found to be stable in the gap.", "Counting from the valence-band top, the study from r²SCAN's energies, in HSE06's gap of 0.9 eV, has (0/−1) shallow, about 0.027 eV from the valence-band top by a hydrogen-like model.", "At a charge of −1, it has 4 Si at 2.40 Å, where Ge had 4 Si at 2.39 Å. At a charge of 0, with one unpaired electron and 46% of the atoms' spin on one Ga, four Si and three Ge, it has 4 Si at 2.39 to 2.43 Å, where Ge had 4 Si at 2.39 Å.", "The defect's own relaxation in DD-RSH-CAM gained 0.01 eV at 0 and 0.01 eV at −1. At a charge of 0 a carrier has a wide orbital, which in so small a cell gains up to 0.16 eV too much by exchange with itself, so it may be bound that much less.", "The following capture's numbers are only for information, and aren't settled, since its level isn't. At a charge of 0 the defect can capture an electron from the conduction-band bottom, which frees 0.64 eV. The atoms then move, by 0.5 amu^½ Å in mass-weighted distance, and give 0.06 eV to phonons, so the emission peaks at 0.58 eV. They relax too little within the cell for the phonons' energy to be told from noise, but by a classical estimate the band is 0.13 eV wide at half its height at 300 K. As it came, that energy is 49 meV, for a Huang–Rhys factor of 1.2, which is only for information. The two states' parabolas cross 1.4 eV up, which is the classical barrier to capture without light. Any error in DD-RSH-CAM's gap passes into these energies.", "The remaining notes are on the crystal's structure and ground state.", "At its size, the gap in r²SCAN is typically 20 to 40% too narrow, by our tests, and can be under half the real one."]}, "run_times": {"this_property": ["Our DFT code, r²SCAN DFPT permittivity and Born charges with their ground state (4 atoms, 256 k-points, 1,372-point k-mesh for the density and further k-points of its own for the field's response): 26 s on 4 vCPUs (AMD EPYC).", "Our DFT code, RPA@r²SCAN dielectric matrix at one q-point with its ground state (4 atoms, 4 k-points, 744 empty bands, 150 eV screening cutoff): 4 s on 4 vCPUs (AMD EPYC).", "Our DFT code, DD-RSH-CAM single point (4 atoms, 245 k-points): 15 s on 16 vCPUs (AMD EPYC).", "Our DFT code, DD-RSH-CAM's screened stand-in single point with band energies (4 atoms, 245 k-points, bands at 4 k-points): 34 s on 16 vCPUs (AMD EPYC).", "Our DFT code, r²SCAN single point (4 atoms, 108 k-points): 3 s on 4 vCPUs (AMD EPYC).", "Our DFT code, HSE06 single point with band energies (4 atoms, 245 k-points, bands at 4 k-points): 32 s on 16 vCPUs (AMD EPYC).", "Our DFT code, r²SCAN single point with band energies (4 atoms, 216 k-points, bands at 4 k-points): 5 s on 4 vCPUs (AMD EPYC).", "Our DFT code, r²SCAN DFPT Γ-point phonons, permittivity and Born charges with their ground state (4 atoms, 256 k-points, 1,372-point k-mesh for the density and further k-points of its own for the field's response): 28 s on 4 vCPUs (AMD EPYC).", "pydefect, finite-size charge corrections, 9 runs: 2 s each on 4 vCPUs (AMD EPYC), summing to 18 s.", "Its runs, timed or not, include those on the perfect crystal, and the semilocal search for the defect's structures."]}}